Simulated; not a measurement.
{"formula": "Ba2Pt3AgIn4", "space_group": "P-4m2", "property": "optical response and colour of a metal", "method": {"name": "r²SCAN", "program": "our DFT code", "known_error": "In our tests on 21 metals, its reflectance near 633 nm missed the measured one by 4 percentage points in the median, but by 19 to 28 in copper, TiN and AuAl₂, and in an earlier test by 38 in VN."}, "notes": ["The spectrum is that of independent particles, without local fields or spin–orbit coupling. The free electrons' damping isn't calculated, but taken as 0.1 eV. The transitions between bands are smeared by 0.1 eV, and their lifetimes, which would smooth peaks and dips, are left out.", "A reflectance is a flat surface's at normal incidence, and the colour is that of its mirror reflection in daylight. They and ε are means over polarisations. The film is free-standing and has that mean ε, and the sunlight is AM1.5G. The sphere is far smaller than the wavelength, and a value for a range is a mean over photon energy.", "The lowest plasmon is taken as the first energy at which ε₁ rises through zero with an ε₂ under 2, or under 5 if that zero is sharp. The strongest peak of energy loss can lie far higher. Over 8 eV ε₁ often grazes zero, so the plasmon can be many eV wide, and another zero could have counted. Its energy hasn't been tested against measurement."], "structure": {"cell": {"a": 4.863, "c": 10.578}, "sites": [["Ba", "2g", 0, 0.5, 0.2423], ["Pt", "1a", 0, 0, 0], ["Pt", "2g", 0, 0.5, 0.623], ["Ag", "1b", 0.5, 0.5, 0], ["In", "1c", 0.5, 0.5, 0.5], ["In", "1d", 0, 0, 0.5], ["In", "2g", 0, 0.5, 0.8774]], "relaxed_in": "r²SCAN", "starting_structure": "a calculated one from the Alexandria database"}, "values": {"unscreened_plasma_energy_of_free_electrons_eV": 3.93, "least_unscreened_plasma_energy_over_polarisations_eV": 3.05, "polarisation_of_plasmon_and_onset": "across c", "lowest_plasmon_eV": 10.37, "interband_onset_eV": null, "reflectance_percent": {"450 nm": 47, "550 nm": 63, "633 nm": 61, "650 nm": 61}, "permittivity_at_633_nm": {"ε1": -7.6, "ε2": 16}, "interband_ε2": {"0.5 eV": 69, "0.75 eV": 44, "1 eV": 28, "1.25 eV": 26, "1.5 eV": 23, "2 eV": 15, "3 eV": 7.3, "5 eV": 5.0}, "plasmonic_quality_−ε1/ε2_at_633_nm": 0.49, "colour_CIELAB": {"L*": 82, "a*": -5, "b*": 12, "C*": 13}, "sunlight_absorbed_by_an_opaque_piece_percent": 37, "daylight_through_a_10_nm_film_percent": 33, "width_of_hyperbolic_range_eV": 0.0, "absorption_of_a_small_sphere_in_water_um2_per_um3": {"400 to 700 nm": 27, "700 to 1350 nm": 5.6}, "mean_interband_ε2_from_800_to_2500_nm": 35}, "ground_state": {"method": "r²SCAN", "program": "our DFT code", "energy_above_hull_meV_per_atom": 19, "magnetic_order": "none"}, "repeats": [{"of": "a metal's optical spectrum", "report": ["Where the record gives no value, any figure that this repeat has for it isn't a value either.", "Optical spectrum by independent particles, in VASP with r²SCAN, on the structure that r²SCAN relaxed in our DFT code, without local fields or spin–orbit coupling. It takes from our DFT code what the highest bands add to ε₁. The free electrons' damping isn't calculated, but taken as 0.1 eV. VASP smears the transitions by 0.25 eV, against 0.1 in our DFT code, so more of the lowest ones' absorption can show at 0.5 eV.", "The free electrons' plasma energy is 3.82 eV (4.2 across c and 3.0 along c). The plasmon is given for light polarised across c, where the crystal conducts best. With the other transitions, the lowest plasmon lies at 10.30 eV, where that polarisation's ε₁ rises through zero and ε₂, with the free electrons' part, is 1.3.", "The transitions between bands give a mean ε₂ of 72 at 0.5 eV, 31 at 1 eV, 15 at 2 eV, 7.2 at 3 eV and 5.0 at 5 eV. For light polarised across c, their ε₂ is already over 1 at 0.3 eV, the lowest energy that is looked at, so no onset is given. A clear window, in which it stays under 1 just above the plasmon, is looked for only where the plasmon lies under 5 eV.", "At 633 nm (1.96 eV) the mean ε is −7.4 + 15i, so that −ε₁/ε₂ is 0.49, and a flat surface reflects 61%, as a mean over polarisations.", "It reflects 48% at 450 nm, 60% at 550 nm and 61% at 650 nm. In daylight that is a lightness L* of 81, with a* = −2 (red is positive and green negative) and b* = 10 (yellow is positive and blue negative), for a chroma of 10.", "An opaque piece absorbs 38% of sunlight (AM1.5G), and a free film 10 nm thick, with its ε averaged over directions, would pass 33% of daylight.", "A sphere of it in water, far smaller than the wavelength, has a cross-section for absorption, in μm² for each μm³, of 27 from 400 to 700 nm and 5.7 from 700 to 1350 nm, as means over photon energy. It has no strong, clear peak between 0.5 and 5 eV, but rises to 80 by 5 eV. The sphere's plasmon needs ε₁ near −3.5 and a small ε₂.", "From 800 to 2500 nm the transitions between bands give a mean ε₂ of 36. Within that range their ε₂ is 72 at 0.5 eV, 45 at 0.75 eV, 31 at 1 eV, 25 at 1.25 eV and 22 at 1.5 eV.", "From 3.51 eV to 4.28 eV, ε₁ is negative for one polarisation and positive for another. But to count as hyperbolic it has to be larger in size than ε₂ in both, and no such range is 0.05 eV wide. Within that stretch it comes nearest at 3.69 eV, where ε is −0.73 + 5.9i across c and 0.74 + 6.0i along c.", "These values are from the mean of the spectra on several k-meshes, whose plasma energies are 3.7, 3.8 and 3.9 eV."]}], "notes_on_the_results": {"notes": ["The free electrons' plasma energy is 3.93 eV (4.3 across c and 3.0 along c). The plasmon is given for light polarised across c, where the crystal conducts best. With the transitions between bands, the lowest plasmon lies at 10.37 eV, where that polarisation's ε₁ rises through zero and ε₂, with the free electrons' part, is 1.3.", "For light polarised across c, the ε₂ of the transitions between bands is already over 1 at 0.3 eV, the lowest energy that is looked at, so no onset is given. A clear window, in which it stays under 1 just above the plasmon, is looked for only where the plasmon lies under 5 eV.", "At 633 nm, depending on the polarisation, it reflects 62% across c and 59% along c, a contrast of 4 points by the unrounded values.", "The absorption of a small sphere of it in water has no strong, clear peak between 0.5 and 5 eV, but rises to 79 μm² per μm³ by 5 eV. The sphere's plasmon needs ε₁ near −3.5 and a small ε₂.", "From 3.52 eV to 4.31 eV, ε₁ is negative for one polarisation and positive for another, and that is the widest of several such stretches. But to count as hyperbolic it has to be larger in size than ε₂ in both, and no such range is 0.05 eV wide. Within that stretch it comes nearest at 3.66 eV, where ε is −0.95 + 5.7i across c and 0.96 + 5.6i along c."]}, "run_times": {"this_property": ["Our DFT code, r²SCAN single point with independent-particle optics (10 atoms, 256 k-points, 128-point k-mesh for the optics, 171 bands, k·p interpolation between the k-points): 2.3 min on 4 vCPUs (AMD EPYC)."]}}